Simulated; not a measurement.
{"formula": "MgTa2O6", "space_group": "P4_2/mnm", "property": "relaxed structure and formation energy", "method": {"name": "r²SCAN", "program": "dft", "known_error": "On oxides and halides in our tests, it missed measured formation enthalpies by 0.07 eV per atom and volumes by 1% on average. Its competing phases and elements may have used one too. Put on one zero, their energies agreed within 0.13 meV per atom in nine of ten, but about one magnetic run in fifty ended in another state."}, "notes": ["A learned potential took the relaxation's first steps, and DFT finished it. No distortion of lower symmetry was looked for, except any that an order of spins or orbitals brings, so the crystal may be unstable against one.", "The values with spin–orbit coupling rest on a further run, with no atom moved. All the others leave it out.", "The hull is built from a list of measured and predicted phases of these elements, in the same method. Most of those were relaxed by a learned potential and then loosely by DFT, which in a few left the potential's cell as it was.", "In our tests the cohesive energies of 22 transition metals missed by 0.4 eV per atom on average, and a compound carries its elements' errors in proportion.", "A label such as O1 counts that element's sites, in the structure's order.", "The formation energy is relative to hcp Mg, bcc Ta and O₂ molecules.", "A real form can lie above another if it is made at high pressure or temperature. DFT can also misrank two forms, as r²SCAN puts rutile above anatase, and hcp Co above bcc.", "In a wide-gap oxide of Ti, V, Nb, Ta, Mo or W, the gap in r²SCAN is typically 0 to 15% below the measured edge of absorption, by our tests."], "values": {"formation_energy_eV_per_atom": -3.135, "energy_above_hull_meV_per_atom": 6, "cohesive_energy_eV_per_atom": 6.99, "band_gap_eV": 3.4, "gap_is_direct": false, "least_direct_gap_eV": 3.44, "density_g_per_cm3": 7.81, "volume_Å3_per_atom": 11.4, "magnetic_order": "none", "formation_energy_with_spin_orbit_eV_per_atom": -3.131, "band_gap_with_spin_orbit_eV": 3.39, "least_direct_gap_with_spin_orbit_eV": 3.44, "dimensions_of_bonding": 3, "is_polar": false, "nearest_neighbours_Å": {"Ta–O": 1.97, "Mg–O": 2.08}, "neighbours": {"Mg": "6 O (2 at 2.08 and 4 at 2.11 Å) [MgO₆ octahedron, angles 80 to 100°]", "Ta": "6 O (2 at 1.97, 2 at 1.99 and 2 at 2.00 Å) [TaO₆ octahedron, angles 79 to 97°]", "O1": "2 Ta at 2.00 Å and 1 Mg at 2.08 Å", "O2": "2 Ta at 1.97 and 1.99 Å and 1 Mg at 2.11 Å"}, "shortest_distances_of_other_pairs_Å": {"Mg–Ta": 3.05, "Ta–Ta": 3.09}, "lowest_mixture_of_other_formulas": [{"formula": "Ta2O5", "space_group": "C2/c", "share_of_atoms": 0.583, "formation_energy_eV_per_atom": -3.09, "structure_is_by_analogy": true}, {"formula": "Mg4Ta2O9", "space_group": "P-3c1", "share_of_atoms": 0.417, "formation_energy_eV_per_atom": -3.098, "structure_is_from": "the Materials Project"}], "energy_above_that_mixture_meV_per_atom": -41}, "measured": ["Measured at an unlisted temperature: a = 4.719 Å and c = 9.200 Å (Journal of Solid State Chemistry 142, 263, 1999; COD 2002433). The relaxed volume is 0.1% larger. In the measured cell, the relaxed fractional coordinates put every atom within 0.02 Å of its measured place.", "The measured optical gap is 4.28 eV, at an unstated temperature, from the absorption edge in transmission, on a single crystal, taken here to be of the form with space group P4_2/mnm (Higuchi et al., Journal of the Ceramic Society of Japan, 1993).", "The measured bulk modulus is 205.8 ± 8.4 GPa, at room temperature, by x-ray diffraction under pressure (Jia et al., AIP Advances, 2020).", "The measured static permittivity is 30.5, by microwave dielectric measurement, on a sintered ceramic (quoted by Cheng et al., Journal of Electroceramics, 2007).", "The measured refractive index is 2.18, for light polarised along c, in white light, by focusing through a polarising microscope, on a single crystal (Higuchi et al., Journal of the Ceramic Society of Japan, 1993).", "The measured refractive index is 2.07, for light polarised in the basal plane, in white light, by focusing through a polarising microscope, on a single crystal (Higuchi et al., Journal of the Ceramic Society of Japan, 1993).", "Measured: volume 11.38 Å³/atom (diffraction)."], "structure": {"cell": {"a": 4.724, "c": 9.191}, "sites": [["Mg", "2a", 0, 0, 0], ["Ta", "4e", 0, 0, 0.3322], ["O", "4f", 0.3106, 0.3106, 0], ["O", "8j", 0.2977, 0.2977, 0.3244]], "relaxed_in": "r²SCAN", "before_relaxation": {"source": "a measured one from the Crystallography Open Database", "space_group": "P4_2/mnm", "cell": {"a": 4.719, "c": 9.2}, "sites": [["Mg", "2a", 0, 0, 0], ["Ta", "4e", 0, 0, 0.3319], ["O", "4f", 0.308, 0.308, 0], ["O", "8j", 0.297, 0.297, 0.323]]}}, "notes_on_the_results": {"notes": ["Through its 6 O, Mg shares edges with 2 Ta, and corners with 8 Ta. Through its 6 O, Ta shares edges with 1 Mg and 1 Ta, and corners with 4 Mg and 4 Ta (Ta–O–Ta 135°).", "The crystal lies 6 meV per atom above another structure of this formula, one built by analogy with a form of CdTa₂O₆, in space group Pbcn. That structure has a formation energy of −3.141 eV per atom and 11.3 Å³ per atom, and is listed with 36 atoms in its primitive cell. On its own mesh of k-points, that structure's gap is 4.7 eV in r²SCAN.", "The relaxed crystal is itself among the listed phases, one from the Materials Project, and the Materials Project or the COD lists a sample in its space group.", "No moments survive from a start with parallel spins.", "The band gap is indirect, from Γ to a point near k = (0.2, 0, 0). At their nearest, the two edges' k-points lie 0.27 Å⁻¹ apart. The least direct gap lies at Γ. Here k is in the reciprocal axes of the conventional cell."]}, "run_times": {"relaxation_and_ground_state": ["r²SCAN single point, 3 runs (18 atoms): from 4 s (36 k-points) to 16 s (192 k-points) on 4 vCPUs, summing to 28 s.", "r²SCAN relaxation (18 atoms, 75 k-points, 6 steps): 8 s on 4 vCPUs (Intel Xeon 6975P-C).", "r²SCAN single point with band energies, 3 runs (18 atoms, 75 k-points): from 7 s (bands at 10 k-points) to 11 s (bands at 59 k-points) on 4 vCPUs (Intel Xeon 6975P-C), summing to 25 s.", "r²SCAN+SOC single point with band energies (18 atoms, 36 k-points, bands at 12 k-points): 14 s on 4 vCPUs (AMD EPYC 9R45).", "Together these used 5.0 vCPU-minutes."]}}